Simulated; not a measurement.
{"formula": "Pd8Pt", "space_group": "I4/mmm", "property": "band gap", "method": {"name": "HSE06, without phonons or spin–orbit coupling", "program": "dft", "known_error": "In our tests HSE06 closed several narrow gaps, of up to 0.3 eV, and an optical one of 0.75 eV. A zero can also be false where the real crystal has a lower symmetry."}, "notes": ["The remaining notes are on the crystal's structure and ground state.", "The magnetic orders were compared without spin–orbit coupling, which is strong on Pt, and can change which is lowest."], "caution": "The crystal's structure or ground state is in some doubt; see the notes after the results.", "values": {"band_gap_eV": 0.0}, "structure": {"cell": {"a": 8.311, "c": 3.907}, "sites": [["Pd", "8h", 0.3337, 0.3337, 0], ["Pd", "8i", 0.3334, 0, 0], ["Pt", "2a", 0, 0, 0]], "relaxed_in": "r²SCAN", "starting_structure": "a calculated one from the Alexandria database"}, "ground_state": {"method": "r²SCAN", "program": "dft", "energy_above_hull_meV_per_atom": 4, "band_gap_eV": 0.0, "band_gap_with_spin_orbit_eV": 0.0, "magnetic_order": "ferromagnetic"}, "notes_on_the_results": {"notes": ["Neither spin has a gap at the Fermi level in HSE06.", "The remaining notes are on the crystal's structure and ground state.", "DFT often gives a metal weak moments that the real one lacks, so this one's may not be real."]}, "run_times": {"this_property": ["HSE06 single point with band energies (9 atoms, 192 k-points, bands at 3 k-points, spin-polarised): 95 s on 16 vCPUs (AMD EPYC).", "HSE06 single point (9 atoms, 192 k-points, spin-polarised): 49 s on 16 vCPUs (AMD EPYC).", "Together these used 38 vCPU-minutes."]}}